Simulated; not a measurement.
{"title": "The binding of Cl–Cl pairs in Cu", "host": {"structure": "face-centred cubic", "space_group": "Fm-3m (225)", "sites_in_the_supercell": 108, "its_shortest_side_Å": 10.7}, "method": "Plane-wave PAW DFT in VASP 6.6.1, at 0 K and with no zero-point energy, in one periodic supercell of the ideal crystal. The learned potential PET-MAD proposed starts, and r²SCAN relaxed them. PBEsol and RPBE are single points on those structures, scaled to each one's own volume, and might themselves prefer others. All three share r²SCAN's corrections for a denser k-mesh and for elastic images. Relaxations were at a fixed lattice, at 420 eV on a 2×2×2 shifted mesh. The pairs' began shaken, and any symmetry that they nearly ended with was then made exact. The guests' values are from final single points at 500 eV, on a 4×4×4 shifted mesh, with Gaussian smearing of 0.2 eV extrapolated to none. The denser mesh is 6×6×6 shifted, with r²SCAN's density held, so VASP warns of its stress and forces, which aren't used. The potential relaxed 16 placings of the pair, and r²SCAN 3 of those: the nearest few, and the potential's lowest. So a lower form, or a bound one further apart, can have been missed. Sites are compared without the correction for images, with a replaced atom going to the bulk. No run with a guest had spin.", "definitions": "A binding energy is the total energy of the two lone guests' cells, less that of the pair's cell and the perfect one, so it's positive where they attract. It's corrected for each cell's elastic energy with its periodic images, by point dipoles in an anisotropic continuum, from r²SCAN's stresses and stiffness in all three methods. Each guest is on the site that r²SCAN found lowest for it alone, of those listed as tried, and may shift in a pair. Only the lowest place of each sort is given, and another, such as a second kind of void, can lie within 0.03 eV. The host lacks only the atoms that the guests replace. No further vacancy, antisite or third guest takes part, and nothing precipitates, though any of those may lie far lower. Spins are collinear, with no spin–orbit coupling. A relaxation volume is that by which the free crystal would swell, and a moment is that in the atom's own sphere. A guest's neighbours are the host's atoms up to 0.35 Å beyond its nearest. A lone guest's offset of under 0.1 Å from its site may only be left from a shaken start.", "lab_check": "Pairs of two substitutional guests narrowly missed one of our marks against measurements. For five first-neighbour pairs of In in Cu and Ag, measured by perturbed angular correlation (tabulated by Baumvol et al., Phys. Rev. B 22, 5115), r²SCAN's mean error is 0.032 eV, or 29% of their mean binding, where the mark was 30%. But its mean error in their differences is 78% of the mean difference, where the mark was 70%. The sign is right in those five, and in five of six others of In in Ag (measured by Sternik and Królas). The sixth, In–Mn, attracts in the lab, while r²SCAN finds next to no binding. No other host, and no non-metal guest, was checked.", "known_errors": "The cell's size is probably the largest error. Going from 108 to 256 atoms moved r²SCAN's binding energy of the closest pair by 0.004 eV (2%) for Al–Al in Cu and 0.005 (10%) for Cu–Cu in Al, but by 0.08 (48%) for Ti–O in Al, whose greatest fell by 0.06 (60%). So one of under about 0.1 eV may be the cell's, even where the methods agree. Relaxing at the coarser settings can leave 0.02 eV, which is 20% of a weak binding of 0.1 eV. In five cases, denser meshes moved r²SCAN's by up to 0.024 eV (at most 14% of a case's largest), and the other two methods', with the shared correction, by up to 0.04 (at most 42%). In two, a higher cutoff with harder datasets moved them by up to 0.008 eV (5%). Those tests moved a lone guest's relaxation volume by up to 1.3 Å³ (20%). A harder search with the same potential, from another seed, found no lower pair in 6 of 6 cases. All these tests were in Al or Cu, but for one of the self-consistent mesh in Mo. Halving the smearing moves a binding energy by 0.005 eV on average (5% of a weak one), and by up to 0.025. No second code has repeated these values.", "host's_volume_per_atom_Å³": {"r²SCAN": 11.39, "PBEsol": 11.31, "RPBE": 12.41}, "lone_guests_in_r²SCAN": {"Cl": {"site": "in place of Cu", "other_sites_tried_eV_above_it": {"between the sites": 2.42}, "neighbours_Å": "2 Cu at 2.59, 3 Cu at 2.60, 2 Cu at 2.62, 2 Cu at 2.63, 1 Cu at 2.64, 2 Cu at 2.65", "off_its_site_Å": 0.04, "Bader_charge": -0.61, "relaxation_volume_Å³": 8.8, "principal_elastic_dipoles_eV": [8.9, 9.0, 9.0]}}, "pairs": [{"distance_Å": 2.91, "binding_energy_eV": {"r²SCAN": 0.647, "PBEsol": 0.556, "RPBE": 0.55}, "of_which_the_corrections_eV": {"for_images": 0.034, "to_the_densest_mesh": 0.013}, "r²SCAN": {"their_sites'_distance_Å": 2.53, "shared_neighbours": 2, "change_in_relaxation_volume_Å³": 0.2, "host's_largest_move_Å": 0.17, "first Cl": {"neighbours_Å": "1 Cu at 2.43, 2 Cu at 2.53, 2 Cu at 2.56, 1 Cu at 2.58, 1 Cu at 2.65, 2 Cu at 2.75", "off_its_site_Å": 0.2, "Bader_charge": -0.6}, "second Cl": {"neighbours_Å": "1 Cu at 2.43, 2 Cu at 2.53, 2 Cu at 2.56, 1 Cu at 2.58, 1 Cu at 2.65, 2 Cu at 2.75", "off_its_site_Å": 0.2, "Bader_charge": -0.6}}}, {"distance_Å": 3.19, "binding_energy_eV": {"r²SCAN": 0.355, "PBEsol": 0.284, "RPBE": 0.308}, "of_which_the_corrections_eV": {"for_images": 0.037, "to_the_densest_mesh": -0.011}, "r²SCAN": {"their_sites'_distance_Å": 3.57, "shared_neighbours": 4, "change_in_relaxation_volume_Å³": 0.5, "host's_largest_move_Å": 0.19, "first Cl": {"neighbours_Å": "4 Cu at 2.46, 4 Cu at 2.66", "off_its_site_Å": 0.32, "Bader_charge": -0.62}, "second Cl": {"neighbours_Å": "4 Cu at 2.62, 4 Cu at 2.64, 4 Cu at 2.65", "off_its_site_Å": 0.06, "Bader_charge": -0.62}}}, {"distance_Å": 4.85, "binding_energy_eV": {"r²SCAN": -0.079, "PBEsol": -0.064, "RPBE": -0.068}, "of_which_the_corrections_eV": {"for_images": 0.034, "to_the_densest_mesh": -0.011}, "r²SCAN": {"their_sites'_distance_Å": 4.37, "shared_neighbours": 2, "change_in_relaxation_volume_Å³": 0.2, "host's_largest_move_Å": 0.11, "first Cl": {"neighbours_Å": "2 Cu at 2.44, 2 Cu at 2.47, 1 Cu at 2.61, 2 Cu at 2.64, 1 Cu at 2.65, 2 Cu at 2.77, 2 Cu at 2.78", "off_its_site_Å": 0.27, "Bader_charge": -0.6}, "second Cl": {"neighbours_Å": "2 Cu at 2.44, 2 Cu at 2.47, 1 Cu at 2.61, 2 Cu at 2.64, 1 Cu at 2.65, 2 Cu at 2.77, 2 Cu at 2.78", "off_its_site_Å": 0.27, "Bader_charge": -0.6}}}], "greatest_binding_energy_of_these_eV": {"r²SCAN": 0.647, "PBEsol": 0.556, "RPBE": 0.55}, "the_methods'_agreement": {"the_closest_form": "attracts in r²SCAN, PBEsol and RPBE", "each_method's_lowest_form": "attracts in r²SCAN, PBEsol and RPBE", "methods_that_prefer_another_form_than_r²SCAN's_by_over_0.02_eV": "none"}, "pairing_constant": {"about": "The number of pairs over the product of the lone guests' numbers, all three counted per host atom, in a dilute solution at equilibrium. It's summed over the listed forms that bind, each by its number of orientations, and has no vibrational or magnetic entropy, so it's good only to an order of magnitude at best. It's less sure where a lone guest rattles on its site, as F does in Cu, whose 24 orientations could as well count as one. The guests may not move fast enough to reach it.", "log10_at_100_°C": {"r²SCAN": 9.5, "PBEsol": 8.3, "RPBE": 8.2}, "log10_at_400_°C": {"r²SCAN": 5.6, "PBEsol": 4.9, "RPBE": 4.9}}, "atoms_near_r²SCAN's_lowest_pair_Å": "Cl 0.00 0.00 0.00; Cl 2.06 -2.06 0.00; Cu -1.69 1.75 0.00; Cu 3.81 -3.75 0.00; Cu -1.69 -0.12 1.88; Cu 1.94 -3.75 1.88; Cu -1.69 -0.12 -1.88; Cu 1.94 -3.75 -1.88; Cu 0.18 1.75 1.87; Cu 0.18 1.75 -1.87; Cu 3.81 -1.88 1.87; Cu 3.81 -1.88 -1.87; Cu 0.10 -3.74 0.00; Cu -1.68 -1.96 0.00; Cu 2.01 1.73 0.00; Cu 3.79 -0.05 0.00; Cu 0.10 -1.96 1.93; Cu 0.10 -1.96 -1.93; Cu 2.02 -0.04 1.92; Cu 2.02 -0.04 -1.92", "doubts": ["Each guest replaces an atom of its own. The two weren't tried in place of a single atom, which may be lower.", "Some of these results are doubtful; see the notes after them."], "notes_on_the_results": {"doubts": ["r²SCAN's binding energy is still -0.08 eV in the farthest form, so further shells, and the guests' periodic images, may matter too."]}, "run_times": ["a reference's energy against its size, by r²SCAN in VASP (1 atoms): 138 s on 32 vCPUs (AMD EPYC).", "a reference's energy against its size, by PBEsol in VASP (1 atoms): 50 s on 32 vCPUs (AMD EPYC).", "a reference's energy against its size, by RPBE in VASP (1 atoms): 55 s on 32 vCPUs (AMD EPYC).", "a relaxation by r²SCAN at the quick settings, in VASP, 9 runs (108 to 109 atoms): 539 to 4,954 s each on 32 vCPUs (AMD EPYC, Intel Xeon).", "the strained host, for its stiffness, by r²SCAN in VASP, 6 runs (1 atoms): 391 to 592 s each on 32 vCPUs (AMD EPYC).", "tests of the perfect cell for a distortion and a moment, by r²SCAN in VASP (108 atoms): 4,659 s on 32 vCPUs (AMD EPYC).", "a single point by r²SCAN at the final settings, and on a denser mesh with its density held, in VASP, 7 runs (108 to 109 atoms): 1,331 to 10,173 s each on 32 vCPUs (AMD EPYC, Intel Xeon).", "a search with the learned potential PET-MAD, 4 runs: 39 to 217 s each on 8 vCPUs (AMD EPYC, Intel Xeon).", "a single point by PBEsol at the final settings, in VASP, 5 runs (108 atoms): 366 to 2,436 s each on 32 vCPUs (AMD EPYC, Intel Xeon).", "a single point by RPBE at the final settings, in VASP, 5 runs (108 atoms): 449 to 2,975 s each on 32 vCPUs (AMD EPYC, Intel Xeon)."]}